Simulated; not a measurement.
{"formula": "CsSbCl4", "space_group": "C2/m", "property": "electric field gradients and quadrupole couplings", "method": {"name": "r²SCAN+rVV10", "program": "dft", "known_error": "In our tests on 74 crystals, 83 quadrupole couplings of various elements lay typically 10% from the measured ones, and within 25% four times in five, though small ones can be far off."}, "notes": ["The gradients are for atoms at rest. Vzz is the tensor's principal value of largest size. A coupling is the size of eQVzz/h, for the isotope's tabulated quadrupole moment Q (Stone, IAEA, INDC(NDS)-0833, 2021). A site's number counts its element's sites in the structure's order.", "Spin–orbit coupling is left out, which can move the gradients at and beside Sb. In our tests it moved some heavy elements' by next to nothing, and Bi's in Bi₂Se₃ by over half.", "The remaining notes are on the crystal's structure and ground state.", "The gap of a halide in r²SCAN+rVV10 is typically 25 to 35% too narrow, by our tests.", "With spin–orbit coupling a gap in r²SCAN+rVV10 is usually too narrow, so it needn't be nearer the real one than the gap without."], "values": {"sites": {"Cs": {"Vzz_1e21_V_per_m2": 3.63, "asymmetry": 0.34, "isotope": "133Cs", "quadrupole_coupling_size_MHz": 0.301, "highest_NQR_line_MHz": 0.064}, "Sb": {"Vzz_1e21_V_per_m2": -14.1, "asymmetry": 0.06, "isotope": "121Sb", "quadrupole_coupling_size_MHz": 185, "highest_NQR_line_MHz": 55.5}, "Cl1": {"Vzz_1e21_V_per_m2": -9.48, "asymmetry": 0.14, "Vzz_axis": "at 88° to its shortest bond (to Sb)", "isotope": "35Cl", "quadrupole_coupling_size_MHz": 18.7, "highest_NQR_line_MHz": 9.4}, "Cl2": {"Vzz_1e21_V_per_m2": 20.7, "asymmetry": 0.13, "Vzz_axis": "towards a neighbouring Sb", "isotope": "35Cl", "quadrupole_coupling_size_MHz": 40.9, "highest_NQR_line_MHz": 20.5}, "Cl3": {"Vzz_1e21_V_per_m2": 13.8, "asymmetry": 0.08, "Vzz_axis": "towards a neighbouring Sb", "isotope": "35Cl", "quadrupole_coupling_size_MHz": 27.3, "highest_NQR_line_MHz": 13.7}}}, "structure": {"cell": {"a": 12.369, "b": 7.308, "c": 8.882, "beta": 115.18}, "sites": [["Cs", "4i", 0.1146, 0, 0.3674], ["Sb", "4i", 0.3856, 0, 0.1093], ["Cl", "4g", 0, 0.2398, 0], ["Cl", "4i", 0.4238, 0, 0.6488], ["Cl", "8j", 0.1775, 0.2454, 0.7525]], "relaxed_in": "r²SCAN+rVV10", "starting_structure": "a calculated one from the Alexandria database"}, "ground_state": {"method": "r²SCAN+rVV10", "program": "dft", "energy_above_hull_meV_per_atom": 8, "magnetic_order": "none"}, "notes_on_the_results": {"notes": ["By Löwdin's projections, Cl1's p orbital along the axis of Vzz holds 1.91 electrons, and the two across it 1.76 each on average; Cl2's p orbital along the axis of Vzz holds 1.54 electrons, and the two across it 1.91 each on average; Cl3's p orbital along the axis of Vzz holds 1.63 electrons, and the two across it 1.90 each on average. These counts move charge from anions to cations, so they compare only between sites with like neighbours, and to about 0.03 electron. In our tests such counts followed large changes of a gradient, but not always those of about 10%."]}, "run_times": {"this_property": ["r²SCAN+rVV10 single point with electric field gradients (12 atoms, 120 k-points): 16 s on 16 vCPUs (Intel Xeon).", "r²SCAN+rVV10 single point (12 atoms, 120 k-points): 16 s on 16 vCPUs (Intel Xeon).", "Together these used 8.5 vCPU-minutes."]}}